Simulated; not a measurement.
{"formula": "Ca2B5O9Cl·H2O", "space_group": "P1", "property": "refractive index and optical absorption", "method": {"name": "r²SCAN by independent particles, moved to HSE06's gap, without excitons, local fields, phonons or spin–orbit coupling", "program": "dft", "known_error": "In our tests on 54 crystals with direct gaps over 1.2 eV, it missed the refractive index measured below the gap by 3% on average, while Abbe numbers were about a quarter too high, and absorption near the edge was often only half the measured."}, "notes": ["The onsets share the error of HSE06's gap. In our tests on 19 crystals other than halides to which it gave over 6 eV, HSE06 missed the measured gap, mostly an edge of absorption, by 0.65 eV on average, and was usually too narrow.", "The remaining notes are on the crystal's structure and ground state.", "The gap in r²SCAN is typically 20 to 30% too narrow, by our tests."], "structure": {"cell": {"a": 6.292, "b": 6.48, "c": 17.49, "alpha": 84.04, "beta": 79.78, "gamma": 61.06}, "sites": [["Ca", "1a", 0, 0, 0], ["Ca", "1a", 0.0332, 0.4688, 0.152], ["Ca", "1a", 0.2106, 0.9092, 0.6691], ["Ca", "1a", 0.3111, 0.0375, 0.3379], ["Ca", "1a", 0.3616, 0.4742, 0.4852], ["Ca", "1a", 0.704, 0.4557, 0.8187], ["H", "1a", -0.0272, 0.9532, 0.1727], ["H", "1a", 0.4523, 0.9931, 0.8398], ["H", "1a", 0.6468, 0.937, 0.5115], ["H", "1a", 0.7347, 0.8868, 0.8303], ["H", "1a", 0.7218, 0.9881, 0.1545], ["H", "1a", 0.8223, 0.0448, 0.4972], ["B", "1a", 0.1515, 0.4347, 0.8604], ["B", "1a", 0.2361, 0.5876, 0.3276], ["B", "1a", 0.262, 0.4282, 0.7106], ["B", "1a", 0.371, 0.3228, 0.9707], ["B", "1a", 0.465, 0.4745, 0.1938], ["B", "1a", 0.5182, 0.8781, 0.9978], ["B", "1a", 0.5694, 0.4773, 0.0437], ["B", "1a", 0.6096, 0.0303, 0.6662], ["B", "1a", 0.6847, 0.364, 0.3035], ["B", "1a", 0.6819, 0.3642, 0.661], ["B", "1a", 0.7921, 0.4867, 0.5273], ["B", "1a", 0.829, 0.9197, 0.3348], ["B", "1a", 0.8848, 0.5143, 0.3775], ["B", "1a", 0.9066, 0.5894, 0.6365], ["B", "1a", 0.9232, 0.5454, 0.9934], ["O", "1a", 0.0719, 0.8466, 0.3347], ["O", "1a", 0.1112, 0.4459, 0.7863], ["O", "1a", 0.109, 0.6049, 0.6568], ["O", "1a", 0.1365, 0.4593, 0.3834], ["O", "1a", 0.151, 0.507, 0.0131], ["O", "1a", 0.2571, 0.5209, 0.2469], ["O", "1a", 0.3487, 0.1025, 0.9827], ["O", "1a", 0.3636, 0.1852, 0.6813], ["O", "1a", 0.3702, 0.3801, 0.8838], ["O", "1a", 0.4293, 0.7203, 0.0112], ["O", "1a", 0.434, 0.4641, 0.1198], ["O", "1a", 0.4649, 0.546, 0.3472], ["O", "1a", 0.4588, 0.4823, 0.7173], ["O", "1a", 0.5899, 0.3029, 0.9918], ["O", "1a", 0.6038, 0.8563, 0.8216], ["O", "1a", 0.6274, 0.4464, 0.5814], ["O", "1a", 0.6617, 0.0723, 0.4888], ["O", "1a", 0.6641, 0.1416, 0.3153], ["O", "1a", 0.6649, 0.81, 0.6475], ["O", "1a", 0.6823, 0.4223, 0.2175], ["O", "1a", 0.7402, 0.7616, 0.3493], ["O", "1a", 0.7581, 0.4841, 0.4533], ["O", "1a", 0.7612, 0.8058, 0.9967], ["O", "1a", 0.7793, 0.1035, 0.6664], ["O", "1a", 0.8198, 0.4242, 0.0506], ["O", "1a", 0.871, 0.4026, 0.6806], ["O", "1a", 0.904, 0.3459, 0.3236], ["O", "1a", 0.8998, 0.9033, 0.1389], ["O", "1a", 0.9494, 0.467, 0.9142], ["O", "1a", 0.9575, 0.5397, 0.5503], ["Cl", "1a", 0.0408, 0.9708, 0.835], ["Cl", "1a", 0.2143, 0.9561, 0.5041], ["Cl", "1a", 0.3512, 1.0015, 0.1783]], "relaxed_in": "r²SCAN", "starting_structure": "a measured one from the Crystallography Open Database"}, "values": {"refractive_index_at_long_wavelengths": 1.64, "electronic_permittivity": 2.69, "refractive_index_at_589_nm": 1.65, "refractive_index_at_589_nm_by_polarisation": {"at 43° from b": 1.64, "at 40° from c": 1.64, "at 9° from a": 1.68}, "birefringence_at_long_wavelengths": 0.033, "birefringence_at_589_nm": 0.034, "abbe_number": 74, "onset_of_direct_absorption_at_1_per_μm_eV": 7.81, "onset_above_band_gap_eV": 0.75, "onset_of_direct_absorption_at_10_per_μm_eV": 8.4, "direct_absorption_at_589_nm_per_μm": 0, "efficiency_of_an_ideal_solar_cell_0.5_μm_thick_by_direct_absorption_percent": 0.0}, "measured": ["Measured on Ca2B5O8(OH)2Cl (hilgardite, triclinic, P1): refractive index 1.636 (single crystal, at 589 nm).", "Measured on Ca2B5O9Cl(H2O) (parahilgardite, P1): refractive index 1.636 (at 589 nm, single listed value)."], "ground_state": {"method": "r²SCAN", "program": "dft", "energy_above_hull_meV_per_atom": 0, "magnetic_order": "none"}, "notes_on_the_results": {"notes": ["Every transition is moved up by 1.11 eV, which makes the least direct gap 7.15 eV, as in HSE06. The band gap in HSE06 is 7.06 eV, and without phonons nothing is absorbed between the two.", "The transition across r²SCAN's least direct gap, at Γ, is weak: its Kane energy 2|p|²/m is 0.02 eV, as a mean over polarisations. The first transition at that point whose mean Kane energy is 1 eV or more lies 1.04 eV higher.", "Direct absorption that is under 1 per μm, but can still matter in a thick piece, begins at the least direct gap of 7.15 eV.", "Some polarisation reaches 1 per μm at 7.53 eV, and at 7.89 eV all of them do, a spread of 0.36 eV. The first polarisation lies at 47° from a and the last at 9° from c, 67° apart.", "Up to 14 eV, the mean ε₂, smoothed by 0.1 eV, has a peak of 3.5 at 10.1 eV."]}, "run_times": {"this_property": ["HSE06 single point with band energies (60 atoms, 9 k-points, bands at 7 k-points): 51 s on 16 vCPUs (AMD EPYC).", "r²SCAN single point with independent-particle optics (60 atoms, 40 k-points, 20-point k-mesh for the optics, 342 bands, k·p interpolation between the k-points): 3.9 min on 16 vCPUs (Intel Xeon).", "r²SCAN single point with independent-particle optics (60 atoms, 40 k-points, 1 k-point for the optics, 136 empty bands): 59 s on 16 vCPUs (AMD EPYC).", "Together these used 91 vCPU-minutes."]}}